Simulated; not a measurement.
{"formula": "Mg6ZnVO8", "space_group": "P4/mmm", "property": "lattice thermal conductivity", "of": {"temperature_K": 600}, "method": {"name": "the phonons' Boltzmann equation with three-phonon, four-phonon and isotope scattering but none by spins, and wave-like tunnelling between branches, on forces from r²SCAN+U", "program": "The DFT code, phono3py 4.13 and FourPhonon 1.3, with our own scripts for the force constants", "known_error": "In our test of r²SCAN near 300 K on 44 crystals that are bonded in three dimensions, it lay typically 13% above single crystals' measured values and 50% above polycrystals', and one in ten was off by a factor of 2. None of those was a metal or a magnet, or held hydrogen."}, "notes": ["Mg and Zn are ordered here on sites with like surroundings, over which a real sample may mix them at random. The conductivity is the ordered model's. Scattering by disorder is left out, so the disordered alloy's may be several times lower, above all where it mixes unlike masses.", "The conductivity is a mean over directions, for the perfect lattice as it is at 0 K, whether or not that survives to this temperature.", "The force constants were fitted to the forces in 34 randomly displaced supercells, with Born charges found by perturbation theory with PBEsol+U, on the crystal as relaxed in that, with a U of 2.4 eV on V.", "The forces are those of the antiferromagnetic state that was calculated, at 0 K. Heat that the spins carry is left out, and so is their scattering of phonons. That scattering would lower the lattice's part, above all where the spins are disordered. In our test at 300 K, MnF₂, MnO and MnTe, and NiO and Fe₂O₃ with a U, came out at 0.7 to 1.4 times their measured conductivities, but Cr₂O₃ at 3.4 times.", "The strongest bonds set the cubic forces' share, which says little of a loosely held atom.", "The carriers' medians are weighted by the heat that each mode carries, and that of the free path needn't be the product of the other two. These medians follow whichever modes still carry the heat, so more scattering can raise them.", "Branches are counted from the lowest at each wavevector.", "The phonons' mesh has 405 wavevectors, and a listed mode's share of the heat is that of all its equivalent wavevectors together. The modes nearest Γ also stand for the longer waves that the mesh misses, so their shares, and those of the lowest frequencies, depend on the mesh.", "Tunnelling between branches is in the conductivity, and is left out of the shares of the heat and of the medians.", "This cell is nearly made up of copies of a smaller one, whose branches it folds together, so tunnelling's share isn't settled. In our test, on structures that a learned potential relaxed and with its forces, practically pure MgO, Si and AlN in cells of 16 to 64 atoms got 11 to 25% less conductivity than in their own cells, and up to 22% of it counted as tunnelling, against under 1%.", "An element's sites are numbered in the order in which the structure lists them.", "The heat capacity and the diffusivity too are the vibrations' alone.", "Wavevectors q are in the reciprocal axes of the conventional cell.", "The remaining notes are on the crystal's structure and ground state.", "In our tests on oxides, the gap in r²SCAN with a U missed measured ones by 0.5 eV on average, and was about as often too wide as too narrow.", "r²SCAN+U can choose the wrong magnetic order, or give one to a crystal that really has none."], "values": {"conductivity_W_per_m_K": 11, "conductivity_by_axis_W_per_m_K": {"a": 11, "b": 11, "c": 9.6}, "isotopically_pure_conductivity_W_per_m_K": 11, "conductivity_in_100_nm_grains_W_per_m_K": 6.3, "conductivity_by_axis_within_one_100_nm_grain_W_per_m_K": {"a": 7.0, "b": 7.0, "c": 4.8}, "frequency_below_which_heat_is_carried_in_100_nm_grains_cm-1": {"50%": 161, "90%": 387}, "percent_of_heat_by_the_lowest_three_branches_in_100_nm_grains": 47, "lattice_thermal_diffusivity_mm2_per_s": 2.6, "isochoric_heat_capacity_MJ_per_m3_K": 4.06, "heat_carriers": {"median_free_path_nm": 52, "median_speed_km_per_s": 5.1, "median_lifetime_ps": 12, "percent_of_heat_capacity_that_carries_half_the_heat": 0.24}, "frequency_below_which_heat_is_carried_cm-1": {"50%": 77, "90%": 313}, "percent_of_heat_by_frequency_cm-1": {"0 to 50": 33, "50 to 100": 25, "100 to 150": 12, "150 to 200": 4, "200 to 250": 9, "250 to 300": 6, "300 to 350": 4, "350 to 400": 3, "over 400": 5}, "percent_of_heat_by_branch": {"1": 22, "2": 39, "3": 8, "4": 3, "5": 3, "6": 2, "7 to 48": 23}, "modes_that_carry_the_most_heat": [{"branch": 2, "at": "q = (1/9, 0, 0)", "equivalent_wavevectors": 4, "frequency_cm-1": 48, "speed_km_per_s": 5.4, "lifetime_ps": 66, "percent_of_heat": 10.3}, {"branch": 1, "at": "q = (1/9, 0, 0)", "equivalent_wavevectors": 4, "frequency_cm-1": 46, "speed_km_per_s": 5.1, "lifetime_ps": 70, "percent_of_heat": 9.9}, {"branch": 2, "at": "q = (1/9, 0, 1/5)", "equivalent_wavevectors": 8, "frequency_cm-1": 63, "speed_km_per_s": 5.2, "lifetime_ps": 35, "percent_of_heat": 8.4}, {"branch": 1, "at": "q = (0, 0, 1/5)", "equivalent_wavevectors": 2, "frequency_cm-1": 43, "speed_km_per_s": 5.4, "lifetime_ps": 92, "percent_of_heat": 6.3}, {"branch": 2, "at": "q = (0, 0, 1/5)", "equivalent_wavevectors": 2, "frequency_cm-1": 43, "speed_km_per_s": 5.4, "lifetime_ps": 92, "percent_of_heat": 6.3}, {"branch": 2, "at": "q = (1/9, 1/9, 0)", "equivalent_wavevectors": 4, "frequency_cm-1": 68, "speed_km_per_s": 5.4, "lifetime_ps": 31, "percent_of_heat": 4.1}, {"branch": 3, "at": "q = (1/9, 0, 1/5)", "equivalent_wavevectors": 8, "frequency_cm-1": 102, "speed_km_per_s": 8.1, "lifetime_ps": 4.3, "percent_of_heat": 2.5}, {"branch": 2, "at": "q = (1/9, 0, 2/5)", "equivalent_wavevectors": 8, "frequency_cm-1": 94, "speed_km_per_s": 4.3, "lifetime_ps": 13, "percent_of_heat": 1.7}], "heat_capacity_weighted_anharmonic_linewidth_percent_of_frequency": 3.1, "cubic_forces_at_classical_thermal_displacements_percent_of_harmonic": 19, "four_phonon_percent_of_heat_carrying_phonons_scattering": 12, "tunnelling_percent_of_conductivity": null}, "structure": {"cell": {"a": 4.236, "c": 8.457}, "sites": [["Mg", "1a", 0, 0, 0], ["Mg", "1c", 0.5, 0.5, 0], ["Mg", "4i", 0, 0.5, 0.2493], ["Zn", "1b", 0, 0, 0.5], ["V", "1d", 0.5, 0.5, 0.5], ["O", "2e", 0, 0.5, 0.5], ["O", "2f", 0, 0.5, 0], ["O", "2g", 0, 0, 0.2476], ["O", "2h", 0.5, 0.5, 0.2452]], "relaxed_in": "r²SCAN+U (U = 1 eV on V)", "starting_structure": "a calculated one from the Materials Project"}, "ground_state": {"method": "r²SCAN+U", "program": "dft", "energy_above_hull_meV_per_atom": 54, "magnetic_order": "antiferromagnetic"}, "notes_on_the_results": {"notes": ["The conductivity would be 16% higher without four-phonon scattering, and unchanged in the relaxation-time approximation.", "Our own correction for the longest sound waves, which phono3py's mesh samples poorly, gives 19% of the conductivity.", "The grains' walls are taken to scatter every phonon. The conductivity in grains includes 1.0 W/(m K) of tunnelling, which was calculated again with the walls' scattering added to the modes' widths. The values by axis within one grain include tunnelling.", "Tunnelling isn't calculated again for the mean values without four-phonon scattering and with one isotope of each element, but is held at 1.0 W/(m K).", "By the fitted force constants, the lowest optical mode at Γ is 159 cm⁻¹, moving the atoms mostly perpendicular to c, with 62% of its kinetic energy on Zn, 22% on Mg and 13% on O; and the lowest mode of the waves that double the cell, at Z, is 98 cm⁻¹, moving the atoms mostly perpendicular to c, with 43% of its kinetic energy on Zn, 22% on V, 21% on O (13% on O1) and 14% on Mg (14% on Mg3). A mode can be low because its atoms are heavy, so these shares needn't show which atom is held most loosely.", "A separate calculation of its harmonic spectrum, by frozen waves, found no imaginary mode at its own wavevectors."]}, "run_times": {"this_property": ["Drawing of randomly displaced supercells: 2 s on 4 vCPUs (AMD EPYC).", "r²SCAN+U single point, 38 runs (spin-polarised): from 22 s (96 atoms, 2×2×2 k-mesh) to 2.9 min (160 atoms, 12 k-points) on 16 vCPUs (AMD EPYC), summing to 39 min.", "PBEsol+U single point (32 atoms, 36 k-points, spin-polarised): 15 s on 4 vCPUs (AMD EPYC).", "PBEsol+U single point (32 atoms, 150 k-points, spin-polarised): 13 s on 16 vCPUs (AMD EPYC).", "PBEsol+U relaxation (32 atoms, 36 k-points, spin-polarised, 5 steps): 16 s on 16 vCPUs (AMD EPYC).", "PBEsol+U single point with band energies, 3 runs (32 atoms, 150 k-points, spin-polarised): from 15 s (bands at 33 k-points) to 21 s (bands at 64 k-points) on 16 vCPUs (AMD EPYC), summing to 53 s.", "PBEsol+U DFPT permittivity and Born charges with their ground state (32 atoms, 72 k-points, further k-points of its own for the field's response, spin-polarised): 59 s on 16 vCPUs (AMD EPYC).", "phono3py and FourPhonon, phonon Boltzmann transport with three-phonon scattering and randomly sampled four-phonon processes, after a fit of force constants to given forces (16 atoms, 405 three-phonon q-points): 3.9 min on 16 vCPUs (AMD EPYC).", "Together these used 12 vCPU-hours."]}}